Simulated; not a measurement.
{"material": "amorphous SiO₂/largely crystalline HfO₂ with an oxide layer of 50% P and 50% V, at 10.9×10¹⁴ cations/cm²", "family": "thinner and thicker dipole layers between amorphous silica and largely crystalline hafnia", "design": {"dopant": "P", "codopant": "V", "share": 50, "cations": 12}, "added_cations_1e14_per_cm2": {"P": 5.44, "V": 5.44}, "method": "Learned potentials made this structure. NEP89 quenched the two films, and PET-MAD relaxed them, and then, with every mass set to 25 u, melted the middle of the stack at 5000 K, held it at 3200 K for 4.5 ps, cooled it to 1400 K in 9 ps and then to 100 K, and relaxed it. r²SCAN at 500 eV (PAW, Γ point, dipole correction) then relaxed it for up to 12 steps, towards 0.12 eV/Å. Atoms tagged 0 stayed where the potentials put them, and those tagged 2 moved as one body. The undoped stacks' and crystalline oxides' values were calculated beforehand in the DFT code, with the same PAW files. A threshold shift is the vacuum step of a blank, which is the same stack with a layer of HfO₂, less this stack's. In trials with P alone, at eight cations a cell, no chain of bonds joined the silica to the hafnia in 3 of 16 cells. The shift of such a cell is that of two separate faces with the oxide between them, and not of a bonded gate stack. The blank's layer has as many cations as this one. What HSE06 adds to the blank is taken from a blank with eight. No cell was tested for whether bonds still join the silica to the hafnia.", "check_against_measurements": "At this dose the method failed its check. With La, Al and Y, mean shifts from the blank were 0.37 V off, where predicting no shift gives 0.29, though the three came out in the measured order. From the stack with no layer, which wasn't the check's zero, they were 0.20 V off. The measured values were interpolated or scaled from other doses, and the other elements and quantities are unchecked at this one. No measured shift was compared for P. No measured shift was compared for V.", "limits": "There is no silicon channel, gate metal or fixed charge, and the layer was put at the interface by hand. The potentials have no explicit long-range electrostatics. PET-MAD's energies favour large dipoles more than r²SCAN's do, so it probably exaggerates differences between layers. The slab's free faces can set its gap. The melt's height is fixed by an assumed volume for each oxide, which the added thickness mostly repeats.", "note": "This is one small glass. Its step scatters from glass to glass by 0.6 to 1.2 V, depending on the layer, so only the mean of many is a prediction. A state's shares are as the DFT code divides it among the atoms, and another division would give other shares.", "zero_of_the_shifts": "The blank only adds HfO₂ to HfO₂, which should shift nothing, yet its vacuum step lies 0.41 ± 0.05 V from that of the stack with no layer, for an unknown cause. So the zero of these shifts is unsure by about that much, and those from the blank were mostly more negative than the measured ones.", "left_out_of_the_mean_because": "the gap was under 0.2 eV", "r2SCAN": {"vacuum_step_hafnia_less_silica_eV": -3.884, "slab_gap_eV": 0.028, "highest_filled_state_shares": {"O": 0.94, "Si": 0.05, "Hf": 0.0, "P": 0.0, "V": 0.01}, "lowest_empty_state_shares": {"O": 0.23, "Si": 0.0, "Hf": 0.0, "P": 0.01, "V": 0.75}, "threshold_shift_V": 2.359, "largest_force_left_eV_per_angstrom": 0.784, "dopants": {"P": {"effective_coordination_number": 3.95, "oxygen_bond_angstrom": 1.538, "share_of_its_oxygens_on_Si": 0.21, "share_of_its_oxygens_on_Hf": 0.33}, "V": {"effective_coordination_number": 3.55, "oxygen_bond_angstrom": 1.712, "share_of_its_oxygens_on_Si": 0.05, "share_of_its_oxygens_on_Hf": 0.09}}, "Si_O_Si_bridges": 45, "oxygens_on_one_Si": 7, "O_O_bonds": 0}, "structure_from_the_learned_potentials": {"cell_angstrom": [10.5, 10.5, 32.0], "elements": "O O Si Si O O O O O Si O O O Si Si Si O O Si O Si O O Si O Si O Si O O O O O O O Si Si O Si O Si Si Si O O O Si Si O Si O O O O Si O O Si O O O O O O Si O O O O O Si O Hf O O O O Hf Hf Hf O O O O O Hf O Hf O Hf O O O O Hf Hf O O Hf O O O Hf Hf Hf O O O O Hf O O Hf O O Hf Hf O O O O O O O O Hf O Hf O O O O Hf O O O Hf Hf O Hf O O Hf O O O O P O O O O P O P O O O O O O O P O O O O O O V P V V O O O V O O O P V V O O O", "tags": "010111000101001111101011001110110110000000100001010000011011101101010011221212221111212121112222121211121222112221121122122111121112122122211212111111111111111111111111111111111111111111", "positions_angstrom": [[4.548, 9.423, 6.271], [9.724, 3.652, 9.375], [1.286, 8.733, 8.88], [2.38, 2.027, 9.246], [3.306, 1.551, 13.06], [2.647, 1.082, 10.502], [8.358, 1.677, 8.441], [8.595, 7.397, 7.735], [8.01, 4.345, 7.547], [4.82, 5.581, 10.071], [7.079, 8.586, 5.782], [9.683, 9.773, 12.063], [4.397, 6.359, 8.658], [4.321, 5.8, 7.162], [5.812, 0.01, 12.118], [2.978, 0.423, 11.948], [8.83, 8.66, 9.889], [9.404, 4.438, 12.009], [9.858, 4.839, 10.457], [0.946, 1.65, 8.424], [9.38, 7.356, 9.128], [2.76, 8.645, 8.193], [6.107, 1.592, 9.759], [3.591, 3.134, 13.09], [8.089, 6.135, 5.555], [7.242, 4.876, 6.202], [7.022, 9.777, 11.36], [5.84, 2.79, 10.948], [4.33, 10.037, 11.67], [6.336, 0.711, 5.299], [3.427, 5.662, 10.888], [5.441, 4.095, 9.834], [6.229, 2.314, 7.339], [4.86, 8.604, 15.489], [2.281, 3.919, 12.517], [0.662, 1.818, 6.813], [0.393, 9.435, 6.206], [3.767, 2.085, 8.273], [6.037, 2.273, 5.741], [2.039, 2.406, 6.237], [8.977, 3.139, 8.01], [6.831, 1.205, 8.339], [0.718, 9.113, 11.878], [0.237, 0.528, 5.907], [6.647, 10.227, 7.718], [4.456, 2.57, 5.6], [3.451, 2.866, 6.856], [8.431, 8.995, 11.406], [1.895, 8.942, 5.764], [2.235, 4.601, 11.041], [9.952, 2.892, 6.728], [6.951, 3.549, 5.23], [3.434, 4.455, 7.138], [9.718, 8.455, 5.612], [8.378, 7.651, 6.147], [4.763, 3.534, 12.053], [2.282, 3.511, 9.839], [3.227, 8.516, 6.619], [0.662, 7.611, 12.323], [0.834, 5.305, 10.766], [1.777, 10.102, 12.627], [3.613, 6.975, 6.291], [6.008, 1.566, 12.164], [5.883, 6.485, 10.975], [6.135, 9.835, 6.221], [8.922, 6.038, 9.947], [0.512, 7.299, 9.057], [8.062, 7.602, 12.176], [0.296, 9.447, 7.819], [5.799, 5.492, 6.596], [6.746, 6.711, 12.301], [1.24, 9.388, 10.322], [1.488, 0.09, 25.241], [5.322, 8.844, 24.762], [9.282, 7.282, 22.83], [0.119, 0.094, 26.713], [1.276, 7.068, 23.038], [9.325, 1.84, 26.341], [1.487, 7.09, 25.24], [9.325, 8.838, 26.343], [5.589, 3.755, 19.711], [3.699, 1.826, 21.481], [4.02, 7.059, 22.623], [6.824, 8.736, 21.258], [5.368, 7.093, 26.72], [7.896, 7.026, 21.442], [8.179, 0.09, 26.769], [5.214, 5.371, 22.671], [2.6, 1.84, 24.957], [0.012, 5.426, 22.608], [0.956, 3.559, 23.087], [1.143, 1.723, 21.198], [0.12, 7.093, 26.714], [8.179, 3.59, 26.768], [4.072, 8.838, 26.345], [6.736, 7.09, 25.246], [6.572, 5.551, 21.159], [0.072, 5.346, 24.756], [2.507, 0.161, 21.416], [7.848, 1.84, 24.957], [1.482, 8.846, 21.258], [9.224, 10.424, 22.096], [7.542, 3.773, 20.786], [1.487, 3.59, 25.24], [5.245, 8.777, 22.612], [8.179, 7.089, 26.77], [5.368, 0.092, 26.718], [7.848, 5.341, 24.956], [4.036, 5.704, 20.127], [5.268, 1.885, 22.665], [7.85, 8.839, 24.958], [5.368, 3.592, 26.72], [4.072, 5.339, 26.346], [1.51, 5.29, 21.259], [9.082, 5.344, 21.205], [4.072, 1.839, 26.346], [7.447, 0.129, 20.901], [6.556, 7.081, 23.156], [0.073, 8.844, 24.757], [5.322, 5.345, 24.762], [3.821, 3.966, 22.66], [0.119, 3.591, 26.712], [2.927, 3.591, 26.768], [5.704, 6.91, 17.626], [5.86, 7.452, 13.503], [10.263, 1.735, 22.666], [6.392, 3.628, 23.084], [6.737, 0.089, 25.246], [6.449, 0.126, 22.993], [6.621, 1.9, 21.151], [4.169, 8.583, 20.598], [2.927, 0.09, 26.768], [2.579, 7.045, 21.154], [0.072, 1.845, 24.755], [2.601, 8.84, 24.954], [1.154, 0.075, 23.169], [9.324, 5.34, 26.342], [6.736, 3.59, 25.246], [5.321, 1.845, 24.762], [2.365, 3.388, 21.405], [0.752, 5.245, 17.937], [2.926, 7.09, 26.767], [0.036, 8.876, 22.659], [2.6, 5.34, 24.955], [6.427, 0.324, 16.655], [0.075, 2.176, 14.67], [9.188, 3.699, 16.339], [4.38, 9.578, 19.357], [0.046, 10.229, 18.601], [8.922, 2.93, 22.043], [5.734, 10.251, 19.548], [2.615, 6.774, 17.058], [9.751, 1.126, 18.417], [0.115, 2.314, 18.532], [5.995, 8.658, 14.462], [7.212, 5.287, 12.99], [4.498, 6.102, 15.526], [3.201, 0.05, 19.509], [3.039, 3.538, 19.54], [9.114, 1.04, 16.984], [3.904, 10.245, 22.777], [8.727, 5.949, 17.702], [1.392, 6.644, 17.937], [8.264, 0.748, 14.803], [7.348, 8.684, 15.193], [8.607, 0.926, 19.448], [0.3, 7.667, 17.423], [8.201, 3.186, 13.783], [1.703, 7.143, 19.33], [4.454, 7.397, 16.82], [8.027, 4.044, 12.547], [9.732, 8.646, 18.479], [4.705, 4.436, 15.941], [4.147, 8.842, 18.043], [3.865, 3.554, 14.658], [4.251, 4.545, 17.731], [9.453, 4.548, 17.844], [5.862, 9.973, 13.707], [6.234, 4.071, 15.858], [9.189, 8.135, 20.024], [4.289, 4.401, 19.281], [9.113, 2.342, 15.163], [7.791, 10.264, 16.142], [7.368, 3.416, 11.335], [8.432, 9.073, 17.572], [8.467, 3.789, 19.057]]}, "structure_after_r2SCAN": {"cell_angstrom": [10.5, 10.5, 32.0], "elements": "O O Si Si O O O O O Si O O O Si Si Si O O Si O Si O O Si O Si O Si O O O O O O O Si Si O Si O Si Si Si O O O Si Si O Si O O O O Si O O Si O O O O O O Si O O O O O Si O Hf O O O O Hf Hf Hf O O O O O Hf O Hf O Hf O O O O Hf Hf O O Hf O O O Hf Hf Hf O O O O Hf O O Hf O O Hf Hf O O O O O O O O Hf O Hf O O O O Hf O O O Hf Hf O Hf O O Hf O O O O P O O O O P O P O O O O O O O P O O O O O O V P V V O O O V O O O P V V O O O", "tags": "010111000101001111101011001110110110000000100001010000011011101101010011221212221111212121112222121211121222112221121122122111121112122122211212111111111111111111111111111111111111111111", "positions_angstrom": [[4.548, 9.423, 6.271], [9.736, 3.65, 9.368], [1.286, 8.733, 8.88], [2.378, 2.019, 9.225], [3.296, 1.475, 13.018], [2.628, 1.073, 10.487], [8.358, 1.677, 8.441], [8.595, 7.397, 7.735], [8.01, 4.345, 7.547], [4.821, 5.554, 10.043], [7.079, 8.586, 5.782], [9.661, 9.741, 12.084], [4.397, 6.359, 8.658], [4.321, 5.8, 7.162], [5.774, -0.04, 12.104], [2.948, 0.354, 11.902], [8.826, 8.641, 9.907], [9.398, 4.414, 11.98], [9.871, 4.842, 10.432], [0.946, 1.65, 8.424], [9.38, 7.352, 9.124], [2.76, 8.645, 8.193], [6.083, 1.552, 9.75], [3.55, 3.051, 12.992], [8.089, 6.135, 5.555], [7.242, 4.876, 6.202], [7.001, 9.721, 11.386], [5.822, 2.739, 10.918], [4.307, 9.981, 11.616], [6.336, 0.711, 5.299], [3.445, 5.621, 10.894], [5.436, 4.066, 9.827], [6.229, 2.314, 7.339], [4.89, 8.437, 15.498], [2.246, 3.849, 12.452], [0.662, 1.818, 6.813], [0.393, 9.435, 6.206], [3.767, 2.085, 8.273], [6.037, 2.273, 5.741], [2.039, 2.406, 6.237], [8.977, 3.139, 8.01], [6.831, 1.205, 8.339], [0.69, 9.074, 11.876], [0.237, 0.528, 5.907], [6.647, 10.227, 7.718], [4.456, 2.57, 5.6], [3.451, 2.866, 6.856], [8.42, 8.954, 11.422], [1.895, 8.942, 5.764], [2.23, 4.583, 10.998], [9.952, 2.892, 6.728], [6.951, 3.549, 5.23], [3.434, 4.455, 7.138], [9.718, 8.455, 5.612], [8.378, 7.651, 6.147], [4.76, 3.476, 12.037], [2.284, 3.511, 9.798], [3.227, 8.516, 6.619], [0.603, 7.579, 12.306], [0.839, 5.31, 10.759], [1.769, 10.042, 12.626], [3.613, 6.975, 6.291], [6.0, 1.51, 12.163], [5.905, 6.456, 10.915], [6.135, 9.835, 6.221], [8.918, 6.034, 9.949], [0.512, 7.299, 9.057], [8.046, 7.56, 12.193], [0.296, 9.447, 7.819], [5.799, 5.492, 6.596], [6.736, 6.662, 12.251], [1.228, 9.381, 10.328], [1.421, -0.292, 25.21], [5.256, 8.462, 24.731], [9.336, 6.932, 22.594], [0.053, -0.289, 26.683], [1.302, 6.666, 23.069], [9.258, 1.457, 26.311], [1.42, 6.708, 25.209], [9.258, 8.456, 26.313], [5.633, 3.517, 19.398], [3.314, 1.711, 22.056], [4.068, 6.798, 22.493], [7.02, 8.424, 21.316], [5.301, 6.711, 26.689], [7.855, 6.601, 21.303], [8.113, -0.293, 26.739], [5.206, 5.049, 22.65], [2.533, 1.458, 24.927], [-0.047, 5.102, 22.601], [0.738, 3.167, 22.952], [1.019, 1.328, 21.062], [0.054, 6.71, 26.684], [8.113, 3.208, 26.738], [4.005, 8.456, 26.314], [6.67, 6.708, 25.215], [6.424, 5.194, 21.039], [0.006, 4.963, 24.726], [2.5, -0.117, 21.376], [7.781, 1.458, 24.927], [1.665, 8.482, 21.299], [9.357, 9.897, 21.981], [7.354, 3.316, 20.644], [1.421, 3.208, 25.21], [5.334, 8.404, 22.485], [8.112, 6.707, 26.74], [5.301, -0.29, 26.688], [7.782, 4.959, 24.926], [3.887, 5.402, 19.702], [5.197, 1.339, 22.636], [7.784, 8.457, 24.927], [5.302, 3.21, 26.689], [4.005, 4.957, 26.315], [1.21, 5.015, 21.036], [8.754, 4.617, 21.693], [4.006, 1.456, 26.316], [7.545, -0.046, 20.902], [6.554, 6.688, 23.124], [0.006, 8.462, 24.727], [5.255, 4.962, 24.732], [3.455, 4.286, 22.185], [0.053, 3.209, 26.682], [2.86, 3.208, 26.738], [5.672, 6.705, 17.721], [5.782, 7.366, 13.419], [10.204, 1.271, 22.549], [6.166, 3.192, 23.022], [6.67, -0.293, 25.216], [6.546, -0.208, 23.03], [6.207, 1.481, 20.934], [4.316, 8.188, 20.49], [2.861, -0.293, 26.738], [2.641, 6.583, 20.997], [0.006, 1.462, 24.725], [2.534, 8.458, 24.923], [1.168, -0.252, 23.142], [9.257, 4.958, 26.312], [6.669, 3.208, 25.215], [5.254, 1.463, 24.731], [2.135, 3.135, 21.192], [0.794, 4.944, 17.907], [2.86, 6.707, 26.737], [0.15, 8.46, 22.621], [2.533, 4.958, 24.925], [6.597, 0.082, 16.697], [0.065, 1.969, 14.327], [9.274, 3.182, 16.388], [4.546, 9.254, 19.329], [-0.028, 9.685, 18.747], [8.544, 1.816, 21.67], [5.965, 9.765, 19.458], [2.7, 6.446, 17.054], [9.781, 0.614, 18.364], [0.136, 1.793, 18.573], [5.953, 8.542, 14.401], [7.19, 5.231, 12.941], [4.704, 5.92, 15.521], [3.54, -0.108, 19.686], [3.158, 3.033, 19.512], [9.36, 0.475, 16.879], [4.084, 9.979, 22.582], [8.749, 5.54, 17.363], [1.413, 6.369, 17.844], [8.283, 0.587, 14.696], [7.352, 8.515, 15.043], [8.501, 0.518, 19.248], [0.325, 7.305, 17.188], [8.19, 3.15, 13.737], [1.587, 6.966, 19.249], [4.494, 7.182, 16.801], [8.021, 4.002, 12.485], [9.692, 8.113, 18.336], [4.743, 4.204, 15.801], [4.077, 8.678, 18.004], [3.783, 3.468, 14.566], [4.083, 4.086, 17.509], [9.516, 4.217, 17.753], [5.777, 9.885, 13.704], [6.22, 3.658, 15.79], [9.073, 7.284, 19.733], [4.255, 4.032, 19.042], [9.133, 2.125, 14.918], [7.901, 10.006, 16.058], [7.368, 3.339, 11.303], [8.447, 8.618, 17.415], [8.608, 3.662, 19.177]]}, "run_times": ["melt and quench of 2 cells with the learned potential PET-MAD, 64 runs (186 atoms): 2,482 to 6,458 s each on 4 vCPUs (AMD EPYC, Intel Xeon).", "r²SCAN relaxation, 127 runs (186 atoms): 178 to 1,046 s each on 16 vCPUs (AMD EPYC, Intel Xeon).", "HSE06 single point, 4 runs (186 atoms): 775 to 1,343 s each on 16 vCPUs (AMD EPYC, Intel Xeon)."]}